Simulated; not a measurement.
{"formula": "Li2OsO5", "space_group": "Cc", "property": "spin–orbit splittings at the band edges", "method": {"name": "r²SCAN with spin–orbit coupling", "program": "dft", "known_error": "In our tests on 11 semiconductors with no atom heavier than tellurium, r²SCAN's split-off energies were typically 5% under the measured ones (in Carrier and Wei, arXiv:cond-mat/0403409), while its gaps are usually too narrow, and its spin splittings have had only one test against measurement (Sakano et al., arXiv:1205.3005)."}, "notes": ["The bands, and so the gap, were made self-consistent with spin–orbit coupling, with no atom moved.", "Coordinates of k are in the reciprocal axes of the conventional cell.", "The remaining notes are on the crystal's structure and ground state.", "The gap in r²SCAN is typically 20 to 30% too narrow, by our tests."], "structure": {"cell": {"a": 10.043, "b": 5.123, "c": 8.073, "beta": 115.29}, "sites": [["Li", "4a", 0, 0.0598, 0], ["Li", "4a", 0.1662, 0.3577, 0.3954], ["Os", "4a", 0.3764, 0.0623, 0.1886], ["O", "4a", 0.048, 0.3486, 0.8792], ["O", "4a", 0.2037, 0.1046, 0.5906], ["O", "4a", 0.2963, 0.2932, 0.2843], ["O", "4a", 0.3827, 0.2228, 0.0039], ["O", "4a", 0.4669, 0.2429, 0.6956]], "relaxed_in": "r²SCAN", "starting_structure": "a calculated one from the Alexandria database"}, "values": {"r²SCAN_gap_without_the_coupling_eV": 1.83, "r²SCAN_gap_with_the_coupling_eV": 1.78, "valence_top_at": "zone-boundary point k = (1, 0, 0)", "conduction_bottom_at": "near k = (0.22, 0.03, −0.51)", "valence_spin_splitting_meV": 0, "valence_spin_splitting_coefficient_α_eV_Å": "under 0.05", "conduction_spin_splitting_meV": 32}, "ground_state": {"method": "r²SCAN", "program": "dft", "energy_above_hull_meV_per_atom": 25, "magnetic_order": "none"}, "notes_on_the_results": {"notes": ["Without the coupling, neither edge is a threefold level that lies clear of the other bands, so no split-off energy is given.", "Spins at the valence edge: the band's two branches lie within 1 meV of each other. Near the zone-boundary point k = (1, 0, 0) they have no splitting that is linear in k, or one with a coefficient under 0.05 eV Å.", "Spins at the conduction edge: the band's two branches lie 32 meV apart. The edge lies 0.153 Å⁻¹ from the zone-boundary point k = (0, 0, 0.5), where time reversal makes them meet, and 36 meV lower than the band there. That is more than the splitting, so the edge has been moved by something else, and no linear coefficient describes it."]}, "run_times": {"this_property": ["r²SCAN+SOC single point with band energies (16 atoms, 60 k-points, with a search for the band edges over many further k-points): 16 s on 16 vCPUs (AMD EPYC)."]}}